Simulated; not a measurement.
{"formula": "BaSrAg2In2", "space_group": "P-3m1", "property": "magnetic moments under pressure", "method": {"name": "r²SCAN, from cells of slightly less and more volume with the shape and atoms relaxed, at 0 K", "program": "dft", "known_error": "In our tests of r²SCAN on three strongly magnetic metals, the net moment's fall with pressure was within 12% of the measured one in two of them, but three times too small in YFe₂, and in 29 crystals whose d ln m/d ln V was 1 or more, another meta-GGA found no magnetic order in half, and typically differed by a factor of two in the rest."}, "caution": "Some of these results are doubtful; see the notes after them.", "values": {"log_moment_slope_with_log_volume": null, "hydrostatic_bulk_modulus_GPa": 30.2}, "structure": {"cell": {"a": 4.913, "c": 8.786}, "sites": [["Ba", "1a", 0, 0, 0], ["Sr", "1b", 0, 0, 0.5], ["Ag", "2d", "1/3", "2/3", 0.2789], ["In", "2d", "1/3", "2/3", 0.7269]], "relaxed_in": "r²SCAN", "starting_structure": "a calculated one from the Alexandria database"}, "ground_state": {"method": "r²SCAN", "program": "dft", "energy_above_hull_meV_per_atom": 79, "magnetic_order": "antiferromagnetic"}, "notes_on_the_results": {"notes": ["With 2% less and more volume (steps of 0.02 in ln V), and the shape and atoms relaxed, in the same magnetic order, the pressure changes by +0.60 and −0.61 GPa, which is a bulk modulus of 30.2 GPa. Each 1% of volume changes a by 0.04% and c by 0.91%.", "The integral of the spin density's size, which is 0.14 μB per atom, changes by −11.21% when squeezed and by +6.29% when stretched. Those make no single slope, as where the spin state changes. The squeezed side alone gives a d ln m/d ln V of 5.61 and the stretched side 3.14, and neither counts as a result.", "Its elastic constants give a hydrostatic bulk modulus of 32.3 GPa instead, so the modulus and any slopes are rough.", "The remaining notes are on the crystal's structure and ground state.", "Only some starts reach its moments, and DFT often gives such a metal moments that the real one lacks, so this one's may not be real."]}, "run_times": {"this_property": ["r²SCAN relaxation in a fixed cell, 7 runs (12 atoms, 300 k-points, spin-polarised): from 21 s (2 steps) to 91 s (4 steps) on 16 vCPUs (Intel Xeon), summing to 4.9 min."]}}